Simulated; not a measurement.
{"formula": "AgCuCdSiTe4", "space_group": "I-4", "property": "point defect", "of": {"defect": "Cd on Ag's site"}, "method": {"name": "HSE06 supercell at one k-point, with the atoms held where r²SCAN+rVV10 left them after a search in PBEsol, and corrected for its size", "program": "VASP 6.6.1, with our DFT code for the band gap and the permittivities, and pydefect 0.10.1 for the correction", "known_error": "This sort of defect wasn't checked systematically, but donors' levels deeper than 0.1 eV were 0.3 eV from measured ones on average, and anion vacancies' 0.5 eV."}, "notes": ["Charges from +1 to −1 were calculated, in a supercell of 48 atoms whose images lie 11.5 Å apart. There, at one mean-value k-point, away from Γ, VASP relaxed eight defect structures with PBEsol, and then, with r²SCAN+rVV10, the best at each charge that the defect held. A relaxation stops, often at its first step in the second functional, once it is predicted to gain under 4 meV more in the first or 8 meV in the second, and that gain is counted. One that runs out of steps may have up to 50 meV left. The size correction (after Kumagai and Oba) uses a static permittivity of 11.9 to 12.7 by axis.", "Only the nearest neighbours are listed, so longer bonds may be left out.", "A shallow level's depth isn't the hybrid's own, since the model takes its mass and permittivity from the study in r²SCAN.", "The remaining notes are on the crystal's structure and ground state.", "r²SCAN+rVV10 puts Cu's and Ag's filled d levels too high, so such a compound's gap is typically 0.6 to 1.1 eV too narrow, and can close.", "With spin–orbit coupling a gap in r²SCAN+rVV10 is usually too narrow, so it needn't be nearer the real one than the gap without."], "caution": "Some of these results are doubtful; see the notes after them.", "structure": {"cell": {"a": 6.231, "c": 12.021}, "sites": [["Ag", "2a", 0, 0, 0], ["Cu", "2b", 0, 0, 0.5], ["Cd", "2c", 0, 0.5, 0.25], ["Si", "2d", 0, 0.5, 0.75], ["Te", "8g", 0.2151, 0.2581, 0.6214]], "relaxed_in": "r²SCAN+rVV10", "starting_structure": "a calculated one from the Open Quantum Materials Database"}, "values": {"host_band_gap_eV": 1.16, "stable_charges": [1, 0], "transition_levels": [{"charges": "+1/0", "above_valence_band_eV": 1.15, "below_conduction_band_eV": 0.01, "kind": "shallow donor"}]}, "ground_state": {"method": "r²SCAN+rVV10", "program": "our DFT code", "energy_above_hull_meV_per_atom": 12, "magnetic_order": "none"}, "notes_on_the_results": {"notes": ["VASP then ran HSE06 on two of the defect's structures and on the perfect cell, with the atoms held. Those are the states that were stable in r²SCAN or might become so, and the hybrid hasn't tested any other charge. The valence-band top is the perfect cell's highest level, moved by r²SCAN's step from its k-point to the true top, and the gap of 1.2 eV is HSE06's by our DFT code. These values leave out spin–orbit coupling, which narrows the ground state's gap by 0.18 eV.", "As the Fermi level rises through the gap, the defect's charge goes from +1 to 0. (+1/0) is shallow: no deeper state of its electron was found, and a hydrogen-like model with a calculated band mass of 0.12 free-electron masses binds it by roughly 0.01 eV. No negative state was found to be stable in the gap.", "Counting from the valence-band top, the study from r²SCAN+rVV10's energies, in the same gap, has (+1/0) shallow, about 0.01 eV from the conduction-band bottom by a hydrogen-like model.", "At a charge of +1, it has 4 Te at 2.82 Å, where Ag had 4 Te at 2.75 Å.", "At a charge of −1 the extra electrons spread widely from each of the search's usual starting structures that settled in PBEsol, whose conduction band lies too low. So four distorted starting structures were relaxed again at a k-point where that band lies 0.24 eV higher. None gave a settled structure with those electrons localised in the gap. A DX centre isn't ruled out."]}, "run_times": {"this_property": ["Our DFT code, r²SCAN single point, 2 runs (8 atoms): 13 s (36 k-points) and 16 s (200 k-points) on 4 vCPUs.", "Our DFT code, r²SCAN single point with band energies, 3 runs (8 atoms): from 21 s (5×5×5 k-mesh, bands at 3 k-points) to 62 s (5×5×5 k-mesh, bands at 87 k-points) on 4 vCPUs (Intel Xeon), summing to 1.8 min.", "Our DFT code, HSE06 single point with band energies (8 atoms, 75 k-points, bands at 1 k-point): 65 s on 16 vCPUs (AMD EPYC).", "Our DFT code, HSE06 single point (8 atoms, 75 k-points): 52 s on 16 vCPUs (AMD EPYC).", "Our DFT code, r²SCAN DFPT Γ-point phonons, permittivity and Born charges with their ground state (8 atoms, 200 k-points, further k-points of its own for the field's response): 1.9 min on 16 vCPUs (AMD EPYC).", "pydefect, finite-size charge corrections, 10 runs: 2 to 3 s each on 4 vCPUs, summing to 24 s.", "Its runs, timed or not, include those on the perfect crystal, and the semilocal search for the defect's structures."]}}